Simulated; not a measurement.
{"formula": "Cs3Rb2NpS6", "space_group": "C2/m", "property": "Mössbauer parameters", "of": {"nucleus": "237Np"}, "method": {"name": "r²SCAN+rVV10", "program": "dft", "known_error": "In our tests its isomer shifts missed 6 measured ones by 6 mm/s on average, of a range of 92."}, "notes": ["The parameters are for atoms at rest. They are calculated with harder PAW data than usual. Velocities are for the γ ray of 59.54 keV. The coupling is eQVzz, for the ground level's tabulated quadrupole moment Q of +3886 mb (Stone, IAEA, INDC(NDS)-0833, 2021).", "The isomer shift is against NpAl₂, from the density at the nucleus by a straight line that is fitted to the measured shifts of 6 sites. So few sites, of which only one is in a metal, make the known error itself unsure. The one of Np(VI) was missed by 16 mm/s when it was left out of the fit. We haven't compared this nucleus's calculated couplings with measured ones.", "Spin–orbit coupling is left out, which can move the gradients at and beside Np. In our tests it moved some heavy elements' by next to nothing, and Bi's in Bi₂Se₃ by over half.", "The remaining notes are on the crystal's structure and ground state.", "With spin–orbit coupling a gap in r²SCAN+rVV10 is usually too narrow, so it needn't be nearer the real one than the gap without."], "caution": "The crystal's structure or ground state is in some doubt; see the notes after the results.", "structure": {"cell": {"a": 7.962, "b": 13.475, "c": 7.959, "beta": 108.64}, "sites": [["Cs", "2a", 0, 0, 0], ["Cs", "4g", 0, 0.3161, 0], ["Rb", "4h", 0, 0.1629, 0.5], ["Np", "2d", 0, 0.5, 0.5], ["S", "4i", 0.3121, 0, 0.7009], ["S", "8j", 0.1937, 0.3684, 0.6893]], "relaxed_in": "r²SCAN+rVV10", "starting_structure": "a calculated one from the Alexandria database"}, "values": {"sites": {"Np": {"isomer_shift_mm_per_s": -48, "quadrupole_coupling_mm_per_s": null}}}, "ground_state": {"method": "r²SCAN+rVV10", "program": "dft", "energy_above_hull_meV_per_atom": 123, "magnetic_order": "none"}, "notes_on_the_results": {"notes": ["At Np the calculation gives a quadrupole coupling eQVzz of −6.42 mm/s, from Vzz = −3.28 at 50° to its shortest bond (to S) and η = 0.10, with Vzz in 10²¹ V/m².", "No quadrupole coupling is given as a value, since the f shell may be partly filled, and this calculation can't be relied on for which of its orbitals are filled.", "The remaining notes are on the crystal's structure and ground state.", "At its size, the gap in r²SCAN+rVV10 is typically 20 to 40% too narrow, by our tests, and can be under half the real one."]}, "run_times": {"this_property": ["r²SCAN+rVV10 single point with electric field gradients (12 atoms, 96 k-points, 800 eV cutoff): 72 s on 16 vCPUs (Intel Xeon)."]}}